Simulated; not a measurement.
{"material": "amorphous SiO₂/largely crystalline HfO₂ with an oxide layer of Ac", "family": "dipole layers between amorphous silica and largely crystalline hafnia", "design": {"dopant": "Ac", "codopant": null, "share": 50}, "added_cations_1e14_per_cm2": {"Ac": 7.26}, "method": "Learned potentials made this structure. NEP89 quenched the two films, and PET-MAD relaxed them, and then, with every mass set to 25 u, melted the middle of the stack at 5000 K, held it at 3200 K for 4.5 ps, cooled it to 1400 K in 9 ps and then to 100 K, and relaxed it. r²SCAN at 500 eV (PAW, Γ point, dipole correction) then relaxed it for up to 12 steps, towards 0.12 eV/Å. Atoms tagged 0 stayed where the potentials put them, and those tagged 2 moved as one body. The undoped stacks' and crystalline oxides' values were calculated beforehand in the DFT code, with the same PAW files. A threshold shift is the vacuum step of a blank, which is the same stack with a layer of HfO₂, less this stack's.", "check_against_measurements": "This method missed its check: for six elements, differences between mean shifts were 0.32 V off, where 0.25 was allowed and predicting no change gives 0.44. That supports a large change's direction, and not its size. The other quantities are unchecked. No measured shift was compared for Ac.", "limits": "There is no silicon channel, gate metal or fixed charge, and the layer was put at the interface by hand. The potentials have no explicit long-range electrostatics. PET-MAD's energies favour large dipoles more than r²SCAN's do, so it probably exaggerates differences between layers. The slab's free faces can set its gap. The melt's height is fixed by an assumed volume for each oxide, which the added thickness mostly repeats.", "note": "This is one small glass. Its step scatters from glass to glass by 0.6 to 1.2 V, depending on the layer, so only the mean of many is a prediction. A state's shares are as the DFT code divides it among the atoms, and another division would give other shares.", "zero_of_the_shifts": "The blank only adds HfO₂ to HfO₂, which should shift nothing, yet its vacuum step lies 0.26 ± 0.05 V from that of the stack with no layer, for an unknown cause. So the zero of these shifts is unsure by about that much, and those from the blank were mostly more negative than the measured ones.", "threshold_shift_of_all_cells_V": {"mean": -0.705, "standard_error": 0.076, "cells": 128, "mean_from_the_stack_with_no_layer": -0.44}, "r2SCAN": {"vacuum_step_hafnia_less_silica_eV": 0.183, "slab_gap_eV": 1.992, "highest_filled_state_shares": {"O": 0.91, "Si": 0.0, "Hf": 0.01, "Ac": 0.07}, "lowest_empty_state_shares": {"O": 0.93, "Si": 0.03, "Hf": 0.0, "Ac": 0.04}, "threshold_shift_V": -1.152, "largest_force_left_eV_per_angstrom": 2.116, "dopants": {"Ac": {"effective_coordination_number": 5.82, "oxygen_bond_angstrom": 2.536, "share_of_its_oxygens_on_Si": 0.48, "share_of_its_oxygens_on_Hf": 0.48}}, "Si_O_Si_bridges": 41, "oxygens_on_one_Si": 12, "O_O_bonds": 1}, "structure_from_the_learned_potentials": {"cell_angstrom": [10.5, 10.5, 30.0], "elements": "O O O Si O O Si O O Si Si Si O O Si Si O Si O Si O Si Si Si O O Si O Si O O O Si Si O O Si O O Si O O Si O O O O O O O O O O Si O Si Si O O Si O O O O O O O O Si O O O O Hf Hf O O O O O O O O Hf Hf O O Hf O O O Hf O O O O Hf Hf O O O O Hf O Hf O O O Hf O Hf Hf O O O O O Hf Hf Hf O O O Hf Hf O O Hf O Hf O O O Hf O Hf O O O O Hf O Hf O O Ac O Ac O O O Ac O O O Ac Ac Ac Ac O O O O Ac", "tags": "01101111001111000100001000001101110101111011110100001100111001111000101021211221222121121211111111222211122221221211122112212211122222112112221111111111111111111111", "positions_angstrom": [[9.99, 1.163, 5.37], [7.652, 0.746, 11.199], [2.554, 9.795, 15.427], [6.334, 0.602, 7.16], [10.04, 8.058, 9.363], [7.017, 5.344, 12.711], [7.862, 4.226, 11.925], [2.979, 9.278, 9.808], [8.33, 4.993, 7.863], [7.31, 4.896, 9.127], [0.113, 1.544, 9.22], [4.442, 8.702, 9.888], [7.654, 0.56, 13.901], [10.055, 2.804, 10.086], [10.016, 8.405, 7.751], [2.273, 7.023, 6.98], [2.165, 5.665, 6.082], [9.447, 7.608, 13.442], [5.89, 4.426, 8.446], [10.462, 2.546, 6.159], [2.137, 4.033, 8.151], [7.879, 7.685, 5.937], [3.64, 6.29, 11.55], [8.198, 4.75, 6.246], [9.816, 9.944, 7.25], [5.176, 10.099, 6.608], [4.969, 8.501, 6.83], [7.59, 0.715, 6.142], [8.25, 1.343, 12.657], [7.762, 6.334, 9.836], [8.616, 7.689, 7.374], [4.375, 5.616, 12.809], [0.171, 3.962, 11.048], [8.733, 7.542, 10.313], [2.608, 6.528, 8.505], [7.39, 3.909, 10.395], [9.007, 10.452, 5.925], [2.782, 2.197, 16.788], [3.454, 5.085, 10.424], [7.0, 10.207, 10.126], [1.196, 3.203, 12.036], [3.49, 7.952, 6.386], [5.715, 5.514, 13.731], [9.439, 7.348, 11.752], [7.817, 8.853, 10.362], [7.721, 2.866, 12.757], [8.546, 9.016, 5.173], [9.439, 4.617, 11.863], [6.987, 0.029, 8.525], [0.841, 7.789, 7.029], [8.214, 6.169, 5.403], [1.482, 3.083, 5.799], [5.885, 6.974, 14.438], [0.699, 2.245, 13.288], [6.249, 7.796, 6.092], [5.566, 3.624, 7.047], [2.281, 5.164, 9.325], [0.803, 5.529, 16.88], [3.256, 9.508, 12.89], [2.477, 4.132, 6.567], [10.492, 2.224, 7.742], [9.892, 1.361, 12.714], [1.825, 1.101, 13.52], [5.465, 9.866, 10.542], [2.241, 6.954, 11.916], [5.664, 2.043, 7.36], [4.088, 3.887, 6.419], [4.992, 8.235, 8.419], [2.996, 0.085, 14.073], [6.736, 4.058, 5.999], [0.863, 5.09, 10.116], [9.41, 3.754, 5.816], [3.502, 0.349, 22.813], [6.18, 8.878, 19.659], [2.09, 5.606, 23.298], [0.248, 8.973, 16.882], [2.125, 9.075, 21.225], [8.71, 2.107, 24.778], [8.712, 9.103, 24.779], [2.575, 5.601, 21.134], [0.975, 0.356, 23.013], [6.226, 3.857, 23.013], [0.653, 9.107, 24.825], [6.508, 5.61, 19.398], [10.006, 0.355, 24.405], [10.088, 4.053, 18.705], [10.014, 9.099, 20.69], [2.091, 9.106, 23.298], [6.219, 9.29, 15.808], [8.711, 5.607, 24.78], [5.07, 8.686, 17.994], [9.072, 3.793, 20.579], [7.495, 2.089, 21.124], [5.58, 4.354, 14.803], [6.174, 5.795, 17.404], [5.142, 4.122, 19.804], [3.331, 7.492, 20.669], [6.272, 2.26, 19.342], [8.754, 7.35, 22.82], [3.461, 9.104, 24.771], [8.754, 0.351, 22.822], [0.652, 2.107, 24.826], [0.606, 9.014, 18.861], [8.166, 8.448, 13.84], [0.886, 5.619, 18.912], [6.227, 0.358, 23.012], [3.501, 3.853, 22.815], [0.973, 3.856, 23.01], [4.754, 7.356, 24.4], [7.64, 5.596, 21.142], [7.342, 9.107, 23.306], [2.089, 2.107, 23.297], [2.166, 10.484, 18.92], [5.9, 2.106, 24.826], [5.157, 6.921, 20.136], [10.208, 5.539, 20.771], [9.985, 2.004, 20.498], [4.754, 0.355, 24.398], [10.006, 3.855, 24.404], [8.806, 0.333, 20.545], [2.237, 2.126, 21.183], [0.976, 7.355, 23.012], [6.227, 7.357, 23.015], [3.36, 3.742, 20.62], [4.754, 3.856, 24.399], [5.901, 5.606, 24.827], [9.43, 1.934, 16.506], [5.471, 7.408, 16.45], [2.387, 4.114, 18.942], [7.341, 2.107, 23.305], [3.459, 2.104, 24.768], [3.461, 5.607, 24.77], [0.654, 5.605, 24.824], [10.006, 7.355, 24.404], [9.703, 0.054, 18.68], [9.027, 7.292, 20.671], [3.503, 7.352, 22.813], [4.55, 9.358, 20.671], [10.098, 7.232, 18.897], [8.751, 3.854, 22.822], [7.341, 5.607, 23.307], [5.9, 9.108, 24.826], [3.134, 0.317, 20.682], [7.536, 9.089, 21.217], [0.274, 8.564, 13.595], [4.272, 0.354, 16.9], [9.755, 6.337, 14.41], [5.951, 9.311, 13.457], [7.607, 3.841, 19.131], [4.654, 7.45, 10.93], [4.428, 1.69, 19.935], [8.718, 10.284, 16.142], [5.738, 2.299, 17.437], [2.155, 7.406, 19.042], [7.028, 0.269, 19.203], [0.781, 2.015, 18.134], [1.349, 9.081, 11.461], [9.414, 4.328, 15.889], [4.146, 4.072, 16.659], [3.704, 6.675, 16.19], [0.371, 3.205, 14.506], [7.561, 7.417, 19.203], [4.436, 0.729, 14.443], [1.502, 7.491, 15.45]]}, "structure_after_r2SCAN": {"cell_angstrom": [10.5, 10.5, 30.0], "elements": "O O O Si O O Si O O Si Si Si O O Si Si O Si O Si O Si Si Si O O Si O Si O O O Si Si O O Si O O Si O O Si O O O O O O O O O O Si O Si Si O O Si O O O O O O O O Si O O O O Hf Hf O O O O O O O O Hf Hf O O Hf O O O Hf O O O O Hf Hf O O O O Hf O Hf O O O Hf O Hf Hf O O O O O Hf Hf Hf O O O Hf Hf O O Hf O Hf O O O Hf O Hf O O O O Hf O Hf O O Ac O Ac O O O Ac O O O Ac Ac Ac Ac O O O O Ac", "tags": "01101111001111000100001000001101110101111011110100001100111001111000101021211221222121121211111111222211122221221211122112212211122222112112221111111111111111111111", "positions_angstrom": [[9.99, 1.163, 5.37], [7.438, 0.842, 11.127], [2.529, 9.524, 15.294], [6.334, 0.602, 7.16], [9.967, 8.042, 9.364], [7.074, 5.537, 12.388], [7.905, 4.289, 11.825], [2.899, 9.046, 9.795], [8.33, 4.993, 7.863], [7.31, 4.896, 9.127], [0.187, 1.493, 9.186], [4.396, 8.6, 9.891], [7.304, 0.69, 13.82], [10.329, 2.731, 10.166], [10.016, 8.405, 7.751], [2.273, 7.023, 6.98], [2.165, 5.665, 6.082], [9.224, 7.607, 13.43], [5.89, 4.426, 8.446], [10.462, 2.546, 6.159], [2.137, 4.033, 8.151], [7.879, 7.685, 5.937], [3.75, 6.156, 11.589], [8.198, 4.75, 6.246], [9.816, 9.944, 7.25], [5.176, 10.099, 6.608], [4.969, 8.501, 6.83], [7.59, 0.715, 6.142], [7.989, 1.402, 12.591], [7.655, 6.37, 9.784], [8.616, 7.689, 7.374], [4.494, 5.293, 12.745], [0.25, 3.937, 11.158], [8.618, 7.563, 10.296], [2.608, 6.528, 8.505], [7.497, 3.851, 10.31], [9.007, 10.452, 5.925], [2.562, 2.164, 16.578], [3.567, 5.056, 10.363], [6.885, 10.211, 10.104], [0.982, 3.206, 12.42], [3.49, 7.952, 6.386], [5.906, 5.572, 13.551], [9.289, 7.337, 11.737], [7.742, 8.895, 10.385], [7.659, 2.983, 12.705], [8.546, 9.016, 5.173], [9.468, 4.662, 11.765], [6.987, 0.029, 8.525], [0.841, 7.789, 7.029], [8.214, 6.169, 5.403], [1.482, 3.083, 5.799], [5.765, 7.077, 14.154], [0.311, 2.097, 13.42], [6.249, 7.796, 6.092], [5.566, 3.624, 7.047], [2.351, 5.143, 9.327], [0.278, 5.527, 16.794], [3.05, 9.806, 12.716], [2.477, 4.132, 6.567], [10.492, 2.224, 7.742], [9.634, 1.265, 12.654], [1.402, 1.046, 13.914], [5.354, 9.839, 10.496], [2.387, 6.827, 12.056], [5.664, 2.043, 7.36], [4.088, 3.887, 6.419], [4.992, 8.235, 8.419], [2.757, 0.108, 14.09], [6.736, 4.058, 5.999], [1.021, 5.03, 10.253], [9.41, 3.754, 5.816], [3.009, 0.313, 22.523], [5.758, 8.808, 19.421], [1.596, 5.57, 23.008], [-0.124, 8.881, 16.669], [1.649, 9.037, 20.915], [8.217, 2.071, 24.487], [8.219, 9.067, 24.489], [2.065, 5.584, 20.777], [0.481, 0.32, 22.722], [5.732, 3.821, 22.723], [0.159, 9.071, 24.534], [6.079, 5.573, 19.154], [9.513, 0.319, 24.115], [9.64, 4.032, 18.493], [9.529, 9.146, 20.398], [1.597, 9.07, 23.008], [5.993, 9.244, 15.7], [8.218, 5.571, 24.49], [4.671, 8.418, 17.754], [8.625, 3.76, 20.336], [7.024, 2.077, 20.831], [6.29, 4.475, 14.705], [6.15, 5.768, 17.096], [4.715, 4.072, 19.476], [2.891, 7.471, 20.367], [5.839, 2.256, 19.11], [8.26, 7.314, 22.53], [2.967, 9.068, 24.481], [8.261, 0.315, 22.532], [0.158, 2.071, 24.536], [0.184, 9.023, 18.626], [8.041, 8.633, 13.766], [0.487, 5.601, 18.828], [5.733, 0.322, 22.722], [3.007, 3.817, 22.525], [0.479, 3.82, 22.72], [4.26, 7.32, 24.11], [7.184, 5.555, 20.855], [6.849, 9.071, 23.015], [1.595, 2.071, 23.007], [1.751, 10.457, 18.645], [5.406, 2.07, 24.536], [4.73, 6.846, 19.933], [9.768, 5.502, 20.574], [9.523, 1.97, 20.27], [4.26, 0.319, 24.108], [9.513, 3.819, 24.114], [8.355, 0.33, 20.23], [1.784, 2.093, 20.877], [0.482, 7.319, 22.722], [5.734, 7.321, 22.724], [2.937, 3.69, 20.324], [4.26, 3.82, 24.109], [5.407, 5.57, 24.537], [9.492, 2.023, 15.797], [5.234, 7.304, 16.194], [1.927, 4.049, 18.712], [6.847, 2.071, 23.014], [2.965, 2.068, 24.478], [2.967, 5.571, 24.479], [0.16, 5.569, 24.534], [9.512, 7.319, 24.114], [9.251, 0.12, 18.322], [8.575, 7.295, 20.434], [3.009, 7.316, 22.523], [4.079, 9.318, 20.335], [9.707, 7.224, 18.743], [8.258, 3.818, 22.532], [6.848, 5.571, 23.016], [5.407, 9.072, 24.536], [2.682, 0.282, 20.426], [7.082, 9.023, 20.946], [0.155, 8.383, 13.599], [3.988, 0.226, 16.928], [9.258, 6.304, 14.396], [5.63, 9.458, 13.322], [7.195, 3.822, 18.828], [4.707, 7.381, 10.97], [3.968, 1.655, 19.613], [8.375, 10.059, 15.879], [5.552, 2.218, 17.158], [1.752, 7.396, 18.699], [6.508, 0.198, 18.942], [0.582, 2.097, 17.907], [1.245, 8.845, 11.46], [8.574, 4.669, 16.148], [4.165, 3.809, 15.98], [3.59, 6.295, 15.883], [-0.424, 3.002, 14.641], [7.156, 7.376, 18.945], [4.132, 0.883, 14.461], [1.303, 7.282, 15.487]]}, "run_times": ["melt and quench of 2 cells with the learned potential PET-MAD, 64 runs (164 atoms): 2,915 to 5,634 s each on 4 vCPUs (AMD EPYC, Intel Xeon).", "r²SCAN relaxation, 128 runs (164 atoms): 361 to 2,056 s each on 16 vCPUs (AMD EPYC, Intel Xeon).", "HSE06 single point, 4 runs (164 atoms): 862 to 1,192 s each on 16 vCPUs (AMD EPYC)."]}